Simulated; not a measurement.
{"material": "amorphous Cu₇₅Y₂₅", "nominal_atomic_percent": {"Cu": 75.0, "Y": 25.0}, "how_its_cells_were_made": "The learned potential PET-MAD-S 1.6 cooled 6 melts of about 100 atoms (starting temperature 1600 to 1700 K) at 12 to 13 K/ps, with its pressure corrected to DFT's, to 45% of their starting temperature, and then to 300 K in a few ps. VASP, in r²SCAN at one k-point, without spin, then relaxed each glass's atoms and volume at 0 K. So fast a quench leaves more disorder than a real glass has, and the composition may really crystallise or unmix.", "cell": "Number 6 of 6. One cell's values scatter about the glass's.", "atoms_in_the_cell": {"Cu": 75, "Y": 25}, "structure": {"method": "A learned potential's quench, relaxed in r²SCAN by VASP.", "cubic_cell_side_angstrom": 11.738, "positions_angstrom": {"Cu": [[7.17, 3.34, 4.84], [10.25, 6.34, 3.78], [4.73, 11.22, 3.49], [10.87, 8.84, 3.69], [10.53, 9.3, 8.1], [3.04, 1.02, 2.21], [4.01, 3.8, 1.73], [6.25, 7.02, 3.45], [2.87, 8.66, 0.4], [8.8, 10.37, 6.64], [2.75, 7.79, 7.76], [10.45, 2.09, 1.44], [3.3, 11.52, 9.85], [0.41, 1.28, 5.2], [2.54, 6.02, 5.18], [0.74, 7.14, 11.73], [3.29, 2.21, 9.55], [7.98, 8.92, 8.71], [3.98, 3.09, 7.11], [7.13, 7.73, 10.91], [6.41, 3.71, 0.57], [9.02, 0.69, 2.83], [6.31, 2.48, 6.87], [0.79, 2.83, 9.17], [7.04, 6.58, 8.61], [1.32, 9.9, 7.08], [6.64, 8.66, 1.38], [8.39, 2.42, 9.25], [0.33, 9.4, 0.94], [0.32, 6.97, 8.97], [4.53, 11.65, 5.89], [10.6, 7.51, 1.67], [7.79, 5.38, 10.57], [9.62, 6.93, 7.98], [11.1, 11.58, 11.63], [2.51, 0.03, 4.45], [8.0, 2.97, 2.36], [4.5, 2.25, 0.03], [6.02, 4.45, 3.0], [10.03, 5.23, 6.14], [9.0, 3.67, 11.64], [6.22, 9.93, 6.49], [1.88, 11.21, 0.34], [4.76, 0.92, 8.03], [2.63, 6.9, 10.25], [7.14, 10.2, 11.04], [9.46, 10.51, 10.09], [5.75, 1.72, 2.11], [2.16, 4.58, 3.14], [9.8, 0.62, 5.34], [6.52, 9.43, 3.88], [8.78, 2.47, 6.75], [5.53, 0.73, 10.28], [1.25, 9.7, 4.58], [4.47, 8.49, 2.4], [5.34, 7.86, 7.29], [2.26, 5.36, 0.82], [1.87, 3.42, 5.51], [2.58, 10.14, 2.47], [3.32, 4.42, 10.55], [7.84, 4.73, 7.09], [8.51, 8.02, 3.24], [6.94, 11.18, 2.24], [1.04, 0.61, 10.0], [1.05, 2.5, 3.15], [11.08, 10.4, 5.78], [4.53, 6.17, 8.9], [8.06, 5.47, 4.37], [3.69, 10.21, 7.65], [0.34, 5.06, 4.68], [9.0, 10.3, 4.17], [10.65, 2.05, 10.68], [4.09, 6.01, 3.21], [11.5, 3.14, 6.77], [0.87, 5.02, 10.53]], "Y": [[9.21, 9.9, 1.31], [1.58, 7.45, 2.77], [4.14, 2.49, 4.33], [7.99, 7.74, 5.97], [4.89, 8.98, 9.72], [10.07, 3.16, 4.23], [7.07, 0.51, 4.85], [11.28, 4.79, 1.42], [5.82, 3.65, 9.41], [7.27, 11.66, 8.44], [0.1, 11.61, 2.79], [1.2, 9.51, 9.88], [10.2, 4.44, 8.98], [5.31, 5.43, 5.88], [3.82, 8.83, 5.13], [4.88, 6.33, 0.36], [2.12, 0.96, 7.23], [4.68, 11.02, 0.7], [1.6, 2.44, 0.28], [2.08, 4.94, 7.9], [7.99, 1.13, 0.05], [10.64, 0.66, 8.1], [9.87, 7.61, 10.61], [0.09, 7.5, 6.17], [8.08, 5.86, 1.56]]}}, "density": {"method": "The volume that VASP's r²SCAN gave after the learned potential's quench.", "known_error": "Against 31 measured amorphous metals it was 3% high on average, and its root-mean-square error in a change was 9%.", "g_per_cm3": 7.18}, "resistivity": {"method": "Calculated by the Kubo–Greenwood formula, in r²SCAN without spin, by our plane-wave PAW DFT code, at 500 eV on a shifted 3×3×3 mesh. The formula's delta function is broadened to a half-width of 0.1 eV at 1/e of its height. The conductivity is averaged over the axes. The structure is VASP's relaxed one, with no thermal motion, so the temperature enters only by the Fermi function. Spin–orbit coupling, localisation beyond the cell, and a real sample's impurities, voids and surfaces are left out.", "known_error": "It narrowly missed our bar on 93 measured amorphous metals with under 40% of Mn, Fe and Co. It was about 10% low on average, and the root-mean-square error of the logarithm was 26% (32% among films), against 53% for one constant. By a split made afterwards, the 71 that are based on transition metals give 21% against 28%, with 83% of clearly different pairs in the right order, where our bar is 85%. All ten that measure over 300 µΩ cm came out at 0.4 to 0.7 of that. Only one of the 93 held nitrogen, and none was a boride or phosphide of an early transition metal.", "cautions": ["Some of these results are doubtful; see the notes after them."], "at_300_k_microohm_cm": 107.0, "at_other_broadenings_microohm_cm": {"0.05 eV": 113.0, "0.2 eV": 110.0, "0.4 eV": 121.0}, "notes_on_the_results": {"cautions": ["In this cell, the program found no broadening at which the conductivity is level at 300 K.", "Among the checked alloys that were calculated at 100 to 200 µΩ cm, one constant did as well as this method (22%), so a small difference from another such alloy may not be real."]}}, "density_of_states": {"method": "Our sums over the same levels, in r²SCAN without spin, by our plane-wave PAW DFT code, each broadened by exp(−x²/s²) with s = 0.15 eV, and counting both spins.", "known_error": "It wasn't checked against measurements. A measured Sommerfeld coefficient is larger than the bare one, by the electrons' coupling to vibrations and spins.", "at_the_fermi_level_per_ev_and_atom": 0.49}, "run_times": ["r²SCAN ground state and Kubo–Greenwood sums in our DFT code (100 atoms): 357 s on 16 vCPUs (AMD EPYC)."]}